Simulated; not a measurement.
{"material": "ScPd₃ on ZnSe(001)", "family": "metallic compounds on III–V and II–VI semiconductors", "design": {"semiconductor": "ZnSe", "face": "(001)", "contact": "ScPd3"}, "name": "ScPd₃ on ZnSe(001)", "semiconductor": "ZnSe", "semiconductor_face": "(001)", "contact": "ScPd3", "contact_structure": "relaxed from COD 1523568", "contact_space_group": "Pm-3m", "spin": "none, so any magnetic order is left out", "terminating_element": null, "segregated_element": null, "method": "Periodic cells of alternating semiconductor and contact, each with two interfaces and its own orientation of the contact, which takes the strain. The learned potential PET-MAD chose each cell's endings and arrangement. Our DFT code then relaxed all but the semiconductor's middle in r²SCAN (PAW, 480 eV). A barrier joins r²SCAN's Fermi level to the bulk's HSE06 band edges through the electrostatic potential in that middle, with spin–orbit coupling in the valence edge. It and the interface energy are means of the cell's two interfaces. The interface energy is against the bulk semiconductor and the strained contact, whose strain energy is the learned potential's, at the chemical potentials given, which are in the middle of any range that is left free, and against the pure element for any added atoms. That with no reservoir has each cell at the potentials that favour it least, of those that the two crystals allow. A relaxation has settled once its forces are under 0.12 eV/Å and the next step promises under 0.03 eV, or once they are under 0.35 eV/Å and two steps have gained under 0.03 eV.", "check_against_measurements": {"summary": "This method failed its comparison with measurements on such contacts. Against 47 published barriers of cleanly laid contacts on III–V crystals, nearly all pure metals and two on an antimony-covered face, it was 0.30 eV off (root mean square), and 0.19 eV too low on average. The difference between two contacts on one crystal was 0.22 eV off, which is worse than the 0.17 eV of predicting none, though the difference between two semiconductors under one metal did beat that. These compounds, the ordered alloys and interface energies are unchecked. So these values are this method's, and aren't known to be a real contact's.", "properties": {}}, "notes": ["every interface is clean and at 0 K; the search lets the outer 3 to 4 Å of each crystal mix, which for a reactive metal can take up most or all of the contact, as that may be only 11 Å thick", "the search is short and can miss the lowest arrangement, and the barriers have no image lowering or band bending", "the k-mesh is shifted to leave out the zone's centre, so states at a band's very edge aren't sampled; a negative barrier means that the Fermi level lies in the band, and its size is rough", "VASP supplied the band edges' small steps from the k-mesh to the true extrema, and the spin–orbit shift", "the comparison with measurements above has no II–VI crystal; in a separate one, electron barriers on ZnS, ZnTe and CdTe were nearly 0.4 eV too low"], "caution": "Some of these results are doubtful; see the notes after them.", "electron_barrier_eV": 0.69, "hole_barrier_eV": 1.6, "hse06_band_gap_eV": 2.29, "interface_energy_J_per_m2": 0.19, "interface_energy_with_no_reservoir_J_per_m2": 1.6, "values_are": "means over the cells", "cells_without_a_result": 0, "barrier_standard_error_eV": 0.1, "barrier_standard_error_is": "from the 0.14 eV by which such a contact's cells usually scatter", "chemical_potentials_against_the_elements_eV": {"Zn": -0.85, "Se": -0.85, "Sc": -1.77, "Pd": -0.59}, "cells": [{"contact_face": "(100)", "contact_strains_percent": [0.9, 0.9], "area_angstrom2": 64.2, "formula": "Pd38Sc16Se38Zn32", "electron_barrier_eV": 0.61, "hole_barrier_eV": 1.68, "interface_energy_J_per_m2": -0.01, "k_mesh": [4, 4, 1], "largest_force_eV_per_angstrom": 0.064, "relaxation_settled": true, "thickest_mixed_layer_angstrom": 0.6, "contact_atoms": 54, "contact_atoms_over_3.6_angstrom_from_the_semiconductors": 30, "structure_from_the_learned_potential": {"lattice_angstrom": [[8.015, 0.0, 0.0], [0.0, 8.015, 0.0], [-2.011, -2.014, 38.568]], "species": ["Pd", "Pd", "Pd", "Pd", "Pd", "Pd", "Pd", "Pd", "Se", "Pd", "Pd", "Pd", "Sc", "Sc", "Sc", "Sc", "Se", "Se", "Se", "Se", "Zn", "Zn", "Zn", "Zn", "Se", "Se", "Se", "Se", "Zn", "Zn", "Zn", "Zn", "Se", "Se", "Se", "Se", "Zn", "Zn", "Zn", "Zn", "Se", "Se", "Se", "Se", "Zn", "Zn", "Zn", "Zn", "Se", "Se", "Se", "Se", "Zn", "Zn", "Zn", "Zn", "Se", "Se", "Se", "Se", "Zn", "Zn", "Zn", "Zn", "Se", "Se", "Se", "Se", "Zn", "Zn", "Zn", "Zn", "Se", "Se", "Se", "Se", "Zn", "Zn", "Zn", "Zn", "Se", "Se", "Se", "Se", "Sc", "Sc", "Sc", "Sc", "Pd", "Pd", "Pd", "Se", "Pd", "Pd", "Pd", "Pd", "Pd", "Pd", "Pd", "Pd", "Sc", "Sc", "Sc", "Sc", "Pd", "Pd", "Pd", "Pd", "Pd", "Pd", "Pd", "Pd", "Pd", "Pd", "Pd", "Pd", "Sc", "Sc", "Sc", "Sc", "Pd", "Pd", "Pd", "Pd"], "cartesian_positions_angstrom": [[0.054, 2.009, -15.382], [3.96, 2.009, -15.383], [6.014, 4.061, -15.357], [6.014, 7.973, -15.356], [0.016, 6.017, -15.278], [4.0, 6.016, -15.277], [2.007, 8.007, -15.252], [2.007, 4.027, -15.249], [6.013, 2.01, -13.829], [6.013, 6.017, -13.349], [2.007, 2.01, -13.349], [2.005, 6.021, -13.307], [-0.003, 0.046, -13.305], [4.019, 3.968, -13.305], [-0.003, 3.968, -13.307], [4.019, 0.045, -13.305], [8.005, 6.014, -11.455], [4.021, 6.014, -11.454], [0.09, 2.008, -11.33], [3.925, 2.005, -11.326], [6.015, 2.004, -9.962], [2.008, 6.012, -9.92], [6.015, 6.012, -9.896], [2.007, 2.005, -9.825], [6.013, 3.996, -8.537], [6.014, 0.013, -8.537], [2.005, 7.989, -8.494], [2.005, 4.035, -8.492], [4.018, 4.015, -7.078], [8.008, 4.015, -7.078], [4.018, 8.01, -7.079], [8.008, 8.01, -7.078], [4.013, 6.012, -5.673], [4.009, 2.005, -5.684], [-0.006, 6.012, -5.673], [-0.002, 2.005, -5.683], [6.011, 2.004, -4.25], [6.011, 6.011, -4.25], [2.004, 2.004, -4.25], [2.004, 6.011, -4.25], [6.011, 4.007, -2.834], [6.011, 8.014, -2.834], [2.004, 4.007, -2.834], [2.004, 8.014, -2.834], [0.0, 8.014, -1.417], [0.0, 4.007, -1.417], [4.007, 8.014, -1.417], [4.007, 4.007, -1.417], [0.0, 2.004, 0.0], [0.0, 6.011, 0.0], [4.007, 2.004, 0.0], [4.007, 6.011, 0.0], [2.004, 6.011, 1.417], [2.004, 2.004, 1.417], [6.011, 6.011, 1.417], [6.011, 2.004, 1.417], [2.004, 8.014, 2.834], [2.004, 4.007, 2.834], [6.011, 8.014, 2.834], [6.011, 4.007, 2.834], [4.007, 4.007, 4.25], [4.007, 8.014, 4.25], [0.0, 4.007, 4.25], [0.0, 0.0, 4.25], [4.005, 6.012, 5.684], [4.005, 2.001, 5.684], [-0.002, 6.017, 5.672], [-0.003, 1.997, 5.672], [6.015, 6.018, 7.077], [6.015, 1.994, 7.077], [1.995, 6.018, 7.077], [1.995, 1.994, 7.077], [6.034, 4.006, 8.492], [1.976, 4.006, 8.492], [5.995, -0.002, 8.536], [2.012, -0.001, 8.536], [4.006, 4.008, 9.824], [-0.004, -0.002, 9.894], [-0.001, 4.005, 9.915], [4.004, -0.001, 9.957], [4.001, 5.927, 11.327], [4.005, 2.087, 11.327], [8.008, 6.017, 11.45], [8.008, 1.988, 11.45], [5.963, 6.012, 13.303], [2.039, 1.99, 13.302], [2.039, 6.017, 13.304], [5.963, 1.995, 13.303], [0.006, 4.004, 13.303], [3.995, 4.003, 13.339], [-0.006, 8.012, 13.343], [4.0, -0.003, 13.831], [6.021, 4.003, 15.239], [1.988, 4.004, 15.253], [-0.005, 2.012, 15.278], [-0.006, 5.995, 15.279], [1.948, 8.009, 15.357], [6.056, 8.01, 15.356], [4.003, 5.955, 15.381], [4.002, 2.051, 15.386], [6.028, 2.015, 17.338], [6.028, 5.989, 17.338], [1.977, 2.017, 17.338], [1.977, 5.987, 17.338], [-0.01, 4.004, 17.266], [-0.006, 8.012, 17.295], [4.004, 4.004, 17.299], [4.002, 8.01, 17.345], [-0.005, 2.008, 19.283], [-0.005, 5.999, 19.283], [4.002, 2.013, 19.282], [4.002, 5.994, 19.282], [6.015, 4.003, 19.284], [6.018, 8.011, 19.284], [1.991, 4.003, 19.282], [1.987, 8.01, 19.284], [6.024, 2.02, 21.226], [6.024, 5.983, 21.225], [1.982, 2.02, 21.226], [1.982, 5.983, 21.225], [-0.005, 4.003, 21.299], [-0.006, 8.011, 21.268], [4.002, 4.004, 21.274], [4.002, 8.01, 21.22]]}, "structure_relaxed_in_r2scan": {"lattice_angstrom": [[8.015, 0.0, 0.0], [0.0, 8.015, 0.0], [-2.012, -2.012, 38.518]], "species": ["Pd", "Pd", "Pd", "Pd", "Pd", "Pd", "Pd", "Pd", "Se", "Pd", "Pd", "Pd", "Sc", "Sc", "Sc", "Sc", "Se", "Se", "Se", "Se", "Zn", "Zn", "Zn", "Zn", "Se", "Se", "Se", "Se", "Zn", "Zn", "Zn", "Zn", "Se", "Se", "Se", "Se", "Zn", "Zn", "Zn", "Zn", "Se", "Se", "Se", "Se", "Zn", "Zn", "Zn", "Zn", "Se", "Se", "Se", "Se", "Zn", "Zn", "Zn", "Zn", "Se", "Se", "Se", "Se", "Zn", "Zn", "Zn", "Zn", "Se", "Se", "Se", "Se", "Zn", "Zn", "Zn", "Zn", "Se", "Se", "Se", "Se", "Zn", "Zn", "Zn", "Zn", "Se", "Se", "Se", "Se", "Sc", "Sc", "Sc", "Sc", "Pd", "Pd", "Pd", "Se", "Pd", "Pd", "Pd", "Pd", "Pd", "Pd", "Pd", "Pd", "Sc", "Sc", "Sc", "Sc", "Pd", "Pd", "Pd", "Pd", "Pd", "Pd", "Pd", "Pd", "Pd", "Pd", "Pd", "Pd", "Sc", "Sc", "Sc", "Sc", "Pd", "Pd", "Pd", "Pd"], "cartesian_positions_angstrom": [[0.058, 2.009, -15.352], [3.956, 2.008, -15.352], [6.014, 4.053, -15.329], [6.014, 7.979, -15.329], [0.01, 6.015, -15.256], [4.004, 6.016, -15.256], [2.007, 8.025, -15.237], [2.007, 4.007, -15.237], [6.014, 2.009, -13.846], [6.015, 6.016, -13.304], [2.007, 2.008, -13.276], [2.007, 6.016, -13.315], [0.033, 0.022, -13.351], [3.981, 3.995, -13.351], [0.033, 3.995, -13.35], [3.982, 0.021, -13.351], [8.012, 6.015, -11.436], [4.016, 6.015, -11.436], [0.093, 2.007, -11.331], [3.922, 2.008, -11.331], [6.015, 2.005, -9.998], [2.007, 6.012, -9.944], [6.014, 6.012, -9.928], [2.007, 2.006, -9.84], [6.013, 4.0, -8.531], [6.013, 0.01, -8.532], [2.006, 7.986, -8.482], [2.006, 4.04, -8.482], [4.019, 4.016, -7.09], [8.007, 4.016, -7.09], [4.019, 8.008, -7.09], [8.007, 8.008, -7.09], [4.014, 6.012, -5.661], [4.01, 2.005, -5.674], [-0.006, 6.012, -5.661], [-0.002, 2.004, -5.674], [6.011, 2.004, -4.25], [6.011, 6.011, -4.25], [2.004, 2.004, -4.25], [2.004, 6.011, -4.25], [6.011, 4.007, -2.834], [6.011, 8.014, -2.834], [2.004, 4.007, -2.834], [2.004, 8.014, -2.834], [0.0, 8.014, -1.417], [0.0, 4.007, -1.417], [4.007, 8.014, -1.417], [4.007, 4.007, -1.417], [0.0, 2.004, 0.0], [0.0, 6.011, 0.0], [4.007, 2.004, 0.0], [4.007, 6.011, 0.0], [2.004, 6.011, 1.417], [2.004, 2.004, 1.417], [6.011, 6.011, 1.417], [6.011, 2.004, 1.417], [2.004, 8.014, 2.834], [2.004, 4.007, 2.834], [6.011, 8.014, 2.834], [6.011, 4.007, 2.834], [4.007, 4.007, 4.25], [4.007, 8.014, 4.25], [0.0, 4.007, 4.25], [0.0, 0.0, 4.25], [4.006, 6.013, 5.675], [4.006, 2.001, 5.675], [-0.002, 6.018, 5.662], [-0.002, 1.997, 5.662], [6.017, 6.02, 7.092], [6.017, 1.993, 7.092], [1.994, 6.02, 7.092], [1.994, 1.993, 7.092], [6.038, 4.006, 8.485], [1.971, 4.007, 8.485], [5.999, -0.001, 8.535], [2.01, -0.001, 8.534], [4.005, 4.007, 9.844], [-0.003, -0.002, 9.932], [-0.002, 4.006, 9.947], [4.004, -0.001, 10.003], [4.003, 5.92, 11.337], [4.004, 2.093, 11.337], [8.01, 6.015, 11.442], [8.01, 1.997, 11.442], [5.99, 5.979, 13.359], [2.017, 2.029, 13.359], [2.016, 5.979, 13.359], [5.989, 2.029, 13.359], [-0.006, 4.004, 13.325], [4.003, 4.005, 13.286], [-0.003, 8.012, 13.315], [4.002, -0.002, 13.855], [6.0, 4.004, 15.248], [2.004, 4.004, 15.247], [-0.005, 2.007, 15.267], [-0.005, 6.001, 15.267], [1.958, 8.012, 15.34], [6.047, 8.012, 15.34], [4.002, 5.954, 15.363], [4.002, 2.055, 15.363], [6.019, 2.018, 17.361], [6.019, 5.99, 17.361], [1.986, 2.017, 17.361], [1.986, 5.991, 17.361], [-0.004, 4.004, 17.24], [-0.005, 8.011, 17.255], [4.002, 4.004, 17.282], [4.003, 8.011, 17.324], [-0.005, 2.007, 19.258], [-0.005, 6.001, 19.258], [4.002, 2.015, 19.27], [4.002, 5.993, 19.27], [6.013, 4.004, 19.276], [6.021, 8.011, 19.264], [1.992, 4.004, 19.276], [1.984, 8.011, 19.263], [6.023, 2.014, 21.171], [6.023, 5.994, 21.171], [1.981, 2.014, 21.171], [1.982, 5.994, 21.171], [-0.005, 4.004, 21.292], [-0.005, 8.011, 21.251], [4.003, 4.004, 21.278], [4.002, 8.011, 21.209]]}}, {"contact_face": "(100)", "contact_strains_percent": [0.9, 0.9], "area_angstrom2": 80.3, "formula": "Pd47Sc21Se46Zn40", "electron_barrier_eV": 0.76, "hole_barrier_eV": 1.53, "interface_energy_J_per_m2": 0.39, "rough_electron_barriers_at_the_semiconductors_upper_and_lower_faces_from_the_field_in_its_middle_eV": [0.91, 0.62], "k_mesh": [4, 4, 1], "largest_force_eV_per_angstrom": 0.092, "relaxation_settled": true, "thickest_mixed_layer_angstrom": 0.6, "contact_atoms": 68, "contact_atoms_over_3.6_angstrom_from_the_semiconductors": 46, "structure_from_the_learned_potential": {"lattice_angstrom": [[4.007, 8.015, 0.0], [-8.015, 4.007, 0.0], [-3.02, -1.458, 38.745]], "species": ["Pd", "Pd", "Pd", "Pd", "Pd", "Pd", "Pd", "Pd", "Pd", "Pd", "Se", "Sc", "Pd", "Sc", "Sc", "Sc", "Sc", "Pd", "Se", "Se", "Se", "Se", "Se", "Zn", "Zn", "Zn", "Zn", "Zn", "Se", "Se", "Se", "Se", "Se", "Zn", "Zn", "Zn", "Zn", "Zn", "Se", "Se", "Se", "Se", "Se", "Zn", "Zn", "Zn", "Zn", "Zn", "Se", "Se", "Se", "Se", "Se", "Zn", "Zn", "Zn", "Zn", "Zn", "Se", "Se", "Se", "Se", "Se", "Zn", "Zn", "Zn", "Zn", "Zn", "Se", "Se", "Se", "Se", "Se", "Zn", "Zn", "Zn", "Zn", "Zn", "Se", "Se", "Se", "Se", "Se", "Zn", "Zn", "Zn", "Zn", "Zn", "Se", "Se", "Se", "Se", "Se", "Zn", "Zn", "Zn", "Zn", "Se", "Sc", "Se", "Se", "Se", "Se", "Zn", "Sc", "Pd", "Sc", "Sc", "Pd", "Pd", "Sc", "Pd", "Sc", "Pd", "Pd", "Pd", "Pd", "Pd", "Pd", "Pd", "Pd", "Pd", "Pd", "Pd", "Sc", "Sc", "Sc", "Sc", "Sc", "Pd", "Pd", "Pd", "Pd", "Pd", "Pd", "Pd", "Pd", "Pd", "Pd", "Pd", "Pd", "Pd", "Pd", "Pd", "Sc", "Sc", "Sc", "Sc", "Sc", "Pd", "Pd", "Pd", "Pd", "Pd"], "cartesian_positions_angstrom": [[-0.597, 0.336, -15.409], [-5.768, 3.85, -15.347], [0.559, 8.752, -15.327], [-2.938, 3.477, -15.259], [-5.017, 9.432, -15.22], [-5.361, 6.69, -15.195], [-0.19, 3.165, -15.211], [0.162, 5.903, -15.179], [-2.204, 9.068, -15.183], [-2.575, 6.275, -15.062], [1.865, 7.236, -13.671], [-3.368, 10.761, -13.488], [-6.96, 5.399, -13.451], [-4.254, 4.757, -13.384], [-1.823, 1.919, -13.365], [-0.919, 7.757, -13.218], [1.188, 4.252, -13.177], [-3.813, 7.899, -13.095], [-4.063, 2.124, -11.695], [0.005, 2.299, -11.376], [-0.08, 5.967, -11.338], [-3.951, 6.102, -11.226], [-4.004, 9.762, -11.22], [-2.149, 2.04, -10.006], [-1.954, 9.975, -9.923], [1.924, 6.023, -9.903], [-5.991, 6.049, -9.888], [-1.973, 5.962, -9.815], [2.003, 8.06, -8.579], [-6.006, 3.997, -8.561], [-2.032, 3.949, -8.48], [-1.934, 8.01, -8.477], [1.981, 4.03, -8.469], [0.001, 0.001, -7.124], [-3.988, 8.035, -7.091], [-4.037, 4.011, -7.069], [0.048, 8.019, -7.063], [-0.011, 3.983, -7.055], [0.0, 10.023, -5.667], [-4.007, 6.022, -5.684], [-4.008, 10.038, -5.689], [0.0, 1.976, -5.675], [0.002, 6.005, -5.675], [2.004, 6.011, -4.25], [-2.004, 2.004, -4.25], [-2.004, 6.011, -4.25], [-2.004, 10.018, -4.25], [-6.011, 6.011, -4.25], [2.004, 8.014, -2.834], [-2.004, 4.007, -2.834], [-2.004, 8.014, -2.834], [-6.011, 4.007, -2.834], [-6.011, 8.014, -2.834], [-4.007, 8.014, -1.417], [0.0, 0.0, -1.417], [0.0, 4.007, -1.417], [0.0, 8.014, -1.417], [-4.007, 4.007, -1.417], [-4.007, 10.018, 0.0], [0.0, 2.004, 0.0], [0.0, 6.011, 0.0], [0.0, 10.018, 0.0], [-4.007, 6.011, 0.0], [-2.004, 6.011, 1.417], [-2.004, 10.018, 1.417], [-6.011, 6.011, 1.417], [2.004, 6.011, 1.417], [-2.004, 2.004, 1.417], [-2.004, 8.014, 2.834], [-6.011, 4.007, 2.834], [-6.011, 8.014, 2.834], [2.004, 8.014, 2.834], [-2.004, 4.007, 2.834], [0.0, 4.007, 4.25], [0.0, 8.014, 4.25], [-4.007, 4.007, 4.25], [-4.007, 8.014, 4.25], [0.0, 0.0, 4.25], [-0.039, 6.032, 5.68], [0.005, 10.003, 5.676], [-3.974, 6.018, 5.677], [-4.019, 10.015, 5.68], [-0.01, 1.993, 5.667], [-5.997, 6.019, 7.018], [1.967, 6.066, 7.054], [-2.008, 9.876, 7.082], [-2.003, 1.986, 7.088], [-2.011, 6.125, 7.171], [-5.885, 3.956, 8.382], [1.908, 4.035, 8.413], [-1.977, 4.0, 8.479], [2.01, 8.026, 8.601], [-1.898, 8.041, 8.672], [-4.066, 8.133, 9.662], [-7.825, 3.991, 9.692], [-3.951, 3.961, 9.861], [-0.013, 3.918, 9.893], [-4.325, 6.059, 11.035], [1.758, 8.047, 11.318], [-4.261, 10.066, 11.388], [-0.043, 1.887, 11.385], [-0.007, 5.915, 11.382], [-3.869, 2.17, 11.567], [-2.26, 7.118, 11.758], [-1.695, 2.802, 13.468], [-3.444, 8.774, 13.512], [1.654, 5.272, 13.503], [-3.25, 11.656, 13.521], [1.164, 2.451, 13.58], [-1.231, 5.628, 13.617], [-4.088, 5.998, 13.671], [-4.5, 3.3, 13.705], [-0.719, 8.544, 13.719], [1.986, 8.043, 13.876], [-5.227, 7.66, 15.475], [-4.755, 10.392, 15.518], [-0.003, 4.037, 15.518], [-2.41, 7.25, 15.548], [-2.789, 4.448, 15.55], [-5.651, 4.85, 15.57], [-0.382, 1.268, 15.573], [-2.022, 10.057, 15.592], [0.388, 6.797, 15.604], [-3.206, 1.683, 15.636], [-0.818, 8.437, 17.574], [-7.23, 3.64, 17.569], [-1.584, 2.856, 17.565], [-4.004, 6.049, 17.541], [1.603, 5.228, 17.553], [-1.21, 5.638, 17.546], [-3.627, 8.835, 17.546], [2.023, 8.028, 17.54], [-4.423, 3.268, 17.554], [1.213, 2.458, 17.534], [0.408, 6.845, 19.52], [-2.008, 10.07, 19.535], [-0.398, 1.24, 19.522], [-2.821, 4.443, 19.518], [-5.216, 7.638, 19.522], [-2.414, 7.238, 19.52], [3.211, 6.444, 19.54], [-3.208, 1.656, 19.508], [-5.624, 4.853, 19.528], [-0.0, 4.028, 19.521], [-0.799, 8.474, 21.39], [-7.195, 3.685, 21.488], [-1.599, 2.827, 21.472], [-4.055, 6.021, 21.471], [1.599, 5.205, 21.431], [-1.226, 5.608, 21.469], [-3.612, 8.825, 21.493], [2.006, 8.085, 21.499], [-4.403, 3.289, 21.552], [1.196, 2.43, 21.55]]}, "structure_relaxed_in_r2scan": {"lattice_angstrom": [[4.007, 8.015, 0.0], [-8.015, 4.007, 0.0], [-3.018, -1.457, 38.72]], "species": ["Pd", "Pd", "Pd", "Pd", "Pd", "Pd", "Pd", "Pd", "Pd", "Pd", "Se", "Sc", "Pd", "Sc", "Sc", "Sc", "Sc", "Pd", "Se", "Se", "Se", "Se", "Se", "Zn", "Zn", "Zn", "Zn", "Zn", "Se", "Se", "Se", "Se", "Se", "Zn", "Zn", "Zn", "Zn", "Zn", "Se", "Se", "Se", "Se", "Se", "Zn", "Zn", "Zn", "Zn", "Zn", "Se", "Se", "Se", "Se", "Se", "Zn", "Zn", "Zn", "Zn", "Zn", "Se", "Se", "Se", "Se", "Se", "Zn", "Zn", "Zn", "Zn", "Zn", "Se", "Se", "Se", "Se", "Se", "Zn", "Zn", "Zn", "Zn", "Zn", "Se", "Se", "Se", "Se", "Se", "Zn", "Zn", "Zn", "Zn", "Zn", "Se", "Se", "Se", "Se", "Se", "Zn", "Zn", "Zn", "Zn", "Se", "Sc", "Se", "Se", "Se", "Se", "Zn", "Sc", "Pd", "Sc", "Sc", "Pd", "Pd", "Sc", "Pd", "Sc", "Pd", "Pd", "Pd", "Pd", "Pd", "Pd", "Pd", "Pd", "Pd", "Pd", "Pd", "Sc", "Sc", "Sc", "Sc", "Sc", "Pd", "Pd", "Pd", "Pd", "Pd", "Pd", "Pd", "Pd", "Pd", "Pd", "Pd", "Pd", "Pd", "Pd", "Pd", "Sc", "Sc", "Sc", "Sc", "Sc", "Pd", "Pd", "Pd", "Pd", "Pd"], "cartesian_positions_angstrom": [[-0.605, 0.339, -15.371], [-5.77, 3.855, -15.309], [0.559, 8.76, -15.306], [-2.952, 3.469, -15.25], [-5.009, 9.442, -15.21], [-5.374, 6.706, -15.158], [-0.2, 3.148, -15.2], [0.178, 5.905, -15.192], [-2.198, 9.077, -15.183], [-2.568, 6.288, -15.07], [1.837, 7.21, -13.702], [-3.351, 10.76, -13.502], [-6.975, 5.384, -13.403], [-4.222, 4.835, -13.425], [-1.836, 1.932, -13.398], [-0.941, 7.708, -13.254], [1.167, 4.21, -13.243], [-3.78, 7.891, -13.069], [-4.048, 2.094, -11.672], [-0.007, 2.303, -11.357], [-0.074, 5.953, -11.336], [-3.966, 6.098, -11.188], [-3.991, 9.761, -11.211], [-2.163, 2.033, -10.017], [-1.944, 9.979, -9.929], [1.93, 6.022, -9.922], [-6.005, 6.043, -9.877], [-1.967, 5.948, -9.82], [2.002, 8.056, -8.566], [-6.008, 3.992, -8.539], [-2.035, 3.939, -8.463], [-1.936, 8.006, -8.469], [1.978, 4.033, -8.456], [-0.004, -0.001, -7.127], [-3.988, 8.033, -7.101], [-4.037, 4.011, -7.067], [0.047, 8.016, -7.066], [-0.014, 3.98, -7.057], [0.0, 10.02, -5.654], [-4.008, 6.024, -5.673], [-4.008, 10.033, -5.679], [0.0, 1.975, -5.662], [0.002, 6.004, -5.663], [2.004, 6.011, -4.25], [-2.004, 2.004, -4.25], [-2.004, 6.011, -4.25], [-2.004, 10.018, -4.25], [-6.011, 6.011, -4.25], [2.004, 8.014, -2.834], [-2.004, 4.007, -2.834], [-2.004, 8.014, -2.834], [-6.011, 4.007, -2.834], [-6.011, 8.014, -2.834], [-4.007, 8.014, -1.417], [0.0, 0.0, -1.417], [0.0, 4.007, -1.417], [0.0, 8.014, -1.417], [-4.007, 4.007, -1.417], [-4.007, 10.018, 0.0], [0.0, 2.004, 0.0], [0.0, 6.011, 0.0], [0.0, 10.018, 0.0], [-4.007, 6.011, 0.0], [-2.004, 6.011, 1.417], [-2.004, 10.018, 1.417], [-6.011, 6.011, 1.417], [2.004, 6.011, 1.417], [-2.004, 2.004, 1.417], [-2.004, 8.014, 2.834], [-6.011, 4.007, 2.834], [-6.011, 8.014, 2.834], [2.004, 8.014, 2.834], [-2.004, 4.007, 2.834], [0.0, 4.007, 4.25], [0.0, 8.014, 4.25], [-4.007, 4.007, 4.25], [-4.007, 8.014, 4.25], [0.0, 0.0, 4.25], [-0.033, 6.033, 5.67], [0.011, 10.002, 5.662], [-3.97, 6.017, 5.657], [-4.013, 10.017, 5.661], [-0.008, 1.995, 5.653], [-5.992, 6.013, 7.017], [1.978, 6.084, 7.063], [-2.007, 9.879, 7.081], [-2.0, 1.974, 7.103], [-2.012, 6.13, 7.176], [-5.879, 3.958, 8.378], [1.914, 4.034, 8.386], [-1.983, 4.005, 8.457], [2.037, 8.025, 8.587], [-1.9, 8.048, 8.65], [-4.073, 8.137, 9.672], [-7.8, 4.009, 9.724], [-3.936, 3.964, 9.883], [-0.014, 3.922, 9.877], [-4.315, 6.067, 11.046], [1.749, 8.034, 11.363], [-4.237, 10.065, 11.369], [-0.046, 1.937, 11.361], [0.012, 5.889, 11.367], [-3.872, 2.143, 11.555], [-2.245, 7.112, 11.802], [-1.664, 2.79, 13.532], [-3.471, 8.782, 13.5], [1.615, 5.274, 13.569], [-3.26, 11.638, 13.624], [1.171, 2.422, 13.559], [-1.222, 5.667, 13.623], [-4.089, 6.009, 13.712], [-4.487, 3.292, 13.678], [-0.74, 8.571, 13.78], [1.975, 8.041, 13.873], [-5.244, 7.655, 15.487], [-4.768, 10.381, 15.532], [-0.008, 4.033, 15.501], [-2.425, 7.269, 15.542], [-2.788, 4.451, 15.534], [-5.645, 4.844, 15.561], [-0.375, 1.264, 15.574], [-2.031, 10.07, 15.59], [0.373, 6.803, 15.609], [-3.208, 1.698, 15.645], [-0.822, 8.445, 17.58], [-7.23, 3.647, 17.578], [-1.589, 2.864, 17.572], [-4.011, 6.049, 17.53], [1.599, 5.234, 17.557], [-1.217, 5.64, 17.536], [-3.628, 8.838, 17.548], [2.019, 8.04, 17.522], [-4.422, 3.268, 17.551], [1.205, 2.449, 17.537], [0.41, 6.851, 19.517], [-2.011, 10.071, 19.537], [-0.405, 1.239, 19.528], [-2.82, 4.441, 19.527], [-5.22, 7.642, 19.523], [-2.414, 7.24, 19.521], [3.204, 6.452, 19.535], [-3.207, 1.652, 19.512], [-5.624, 4.85, 19.534], [-0.003, 4.038, 19.523], [-0.804, 8.476, 21.353], [-7.213, 3.679, 21.458], [-1.597, 2.824, 21.433], [-4.056, 6.037, 21.425], [1.608, 5.221, 21.407], [-1.216, 5.626, 21.469], [-3.621, 8.835, 21.506], [2.003, 8.08, 21.515], [-4.401, 3.285, 21.559], [1.185, 2.432, 21.552]]}}], "notes_on_the_results": {"notes": ["in cells 1 and 2 the two interfaces together are rich in the semiconductor's anions, as the search could choose among a face's endings and add atoms; a real contact with fewer to draw on could have another barrier", "a negative interface energy may mean that the two crystals gain by reacting, or may come from where a free chemical potential was put in its range. The barrier is that of the arrangements found, and another search could give a different one", "the search could add or remove atoms at the chemical potentials given, as if from a reservoir, and the interface energy includes what that gained; had the two crystals been their only source, with pure elements left over, the same cells would give 1.60 J/m², or less if those elements reacted in turn", "the calculated gap is 0.2 to 0.4 eV narrower than the measured one"]}, "run_times": ["structure search with the learned potential PET-MAD, 3 runs (120 to 154 atoms): 634 to 949 s each on 16 vCPUs (AMD EPYC).", "r²SCAN relaxation in our DFT code, 2 runs (124 to 154 atoms): 143 to 214 s each on 16 vCPUs (AMD EPYC).", "r²SCAN single point in our DFT code (124 atoms): 839 s on 16 vCPUs (AMD EPYC).", "r²SCAN single point in our DFT code (154 atoms): 173 s on 60 vCPUs (AMD EPYC)."]}